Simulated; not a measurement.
{"formula": "ScTiAl2", "space_group": "P4/mmm", "property": "electric field gradients and quadrupole couplings", "method": {"name": "r²SCAN", "program": "dft", "known_error": "In our tests on 74 crystals, none a known magnet or with a U, 83 quadrupole couplings lay typically 10% from the measured ones, but small ones can be far off, and in four salts with nearly degenerate d orbitals Fe's Mössbauer splittings were mostly 1.6 to 3 times too large."}, "notes": ["The gradients are for atoms at rest. Vzz is the tensor's principal value of largest size. A coupling is the size of eQVzz/h, for the isotope's tabulated quadrupole moment Q (Stone, IAEA, INDC(NDS)-0833, 2021).", "The gradients are those of the magnetic state, whose order, uneven filling of the orbitals or slight distortion can give a site a gradient or an asymmetry that the structure's symmetry forbids. Where it makes a site's atoms differ, the largest is given. An NQR line leaves out the hyperfine field of that order, which would split it."], "caution": "Some of these results are doubtful; see the notes after them.", "structure": {"cell": {"a": 2.916, "c": 8.273}, "sites": [["Sc", "1a", 0, 0, 0], ["Ti", "1b", 0, 0, 0.5], ["Al", "2h", 0.5, 0.5, 0.2642]], "relaxed_in": "r²SCAN", "starting_structure": "a calculated one from the Alexandria database"}, "values": {"sites": {"Sc": {"Vzz_1e21_V_per_m2": -0.45, "asymmetry": 0.0, "isotope": "45Sc", "quadrupole_coupling_size_MHz": 2.39, "highest_NQR_line_MHz": 0.512}, "Ti": {"Vzz_1e21_V_per_m2": 2.48, "asymmetry": 0.0, "isotope": "49Ti", "quadrupole_coupling_size_MHz": 14.8, "highest_NQR_line_MHz": 3.18}, "Al": {"Vzz_1e21_V_per_m2": -2.34, "asymmetry": 0.0, "Vzz_axis": "along c", "isotope": "27Al", "quadrupole_coupling_size_MHz": 8.31, "highest_NQR_line_MHz": 2.49}}}, "ground_state": {"method": "r²SCAN", "program": "dft", "energy_above_hull_meV_per_atom": 25, "magnetic_order": "ferrimagnetic", "kind_of_order_is_decided_in_this_method": false}, "notes_on_the_results": {"notes": ["By Löwdin's projections, Al's p orbital along the axis of Vzz holds 1.00 electrons, and the two across it 0.77 each on average. These counts move charge from anions to cations, so they compare only between sites with like neighbours, and to about 0.03 electron. In our tests such counts followed large changes of a gradient, but not always those of about 10%.", "At Sc and Ti, a coarser mesh of k-points may change the gradient by up to a quarter, or by 0.04 × 10²¹ V/m² where it is small.", "The remaining notes are on the crystal's structure and ground state.", "DFT often gives a metal weak moments that the real one lacks, so this one's may not be real."]}, "run_times": {"this_property": ["r²SCAN single point with electric field gradients, 2 runs (4 atoms, spin-polarised): 28 s (5,488 k-points) and 56 s (14,112 k-points) on 16 vCPUs (AMD EPYC).", "r²SCAN single point (4 atoms, 3,072 k-points, spin-polarised): 61 s on 4 vCPUs (AMD EPYC).", "Together these used 26 vCPU-minutes."]}}